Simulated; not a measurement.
{"formula": "C18H16N2S4", "space_group": "P2_1/c", "property": "band gap", "method": {"name": "HSE06, without phonons or spin–orbit coupling, but for the values that name the coupling", "program": "dft", "known_error": "In our tests on crystals of molecules or rare-gas atoms, HSE06's gap was 2 to 4.6 eV narrower than our G₀W₀'s and 3.8 narrower than one measured band gap, though 0.3 above one edge of absorption."}, "notes": ["HSE06's band edges were sought on its k-mesh, at points where the ground state's bands lie at or near their edges, and where its own levels pointed to a narrower gap. So a place that symmetry doesn't fix is usually taken from those bands, and is only rough.", "Coordinates of k are in the reciprocal axes of the conventional cell."], "structure": {"cell": {"a": 10.74, "b": 4.801, "c": 16.396, "beta": 105.43}, "sites": [["C", "4e", 0.0658, 0.072, 0.0094], ["C", "4e", 0.1165, 0.6659, 0.7374], ["C", "4e", 0.1603, 0.5989, 0.4758], ["C", "4e", 0.1514, 0.6331, 0.1869], ["C", "4e", 0.2128, 0.5398, 0.8009], ["C", "4e", 0.2804, 0.557, 0.1977], ["C", "4e", 0.3014, 0.222, 0.4113], ["C", "4e", 0.343, 0.6184, 0.8113], ["C", "4e", 0.3779, 0.6809, 0.2603], ["H", "4e", 0.0159, 0.6113, 0.7285], ["H", "4e", 0.0553, 0.2219, 0.4799], ["H", "4e", 0.0758, 0.5314, 0.1389], ["H", "4e", 0.1039, 0.1, 0.0778], ["H", "4e", 0.1256, 0.6317, 0.4077], ["H", "4e", 0.1771, 0.6976, 0.0068], ["H", "4e", 0.3046, 0.1024, 0.6575], ["H", "4e", 0.4779, 0.6198, 0.2701], ["N", "4e", 0.1927, 0.1528, 0.3586], ["S", "4e", 0.3212, 0.0501, 0.9961], ["S", "4e", 0.4408, 0.0646, 0.395]], "relaxed_in": "r²SCAN+rVV10", "starting_structure": "a measured one from the Crystallography Open Database"}, "values": {"band_gap_eV": 4.11, "gap_type": "indirect", "valence_top_at": "near k = (0, 0.48, 0)", "conduction_bottom_at": "Γ", "least_direct_gap_eV": 4.16, "least_direct_gap_at": "near k = (0, 0.48, 0)", "band_gap_with_spin_orbit_eV": 4.11}, "ground_state": {"method": "r²SCAN+rVV10", "program": "dft", "energy_above_hull_meV_per_atom": 171, "band_gap_eV": 3.38, "magnetic_order": "none"}, "notes_on_the_results": {"notes": ["Spin–orbit coupling doesn't change the gap in r²SCAN on this structure, and so is taken not to change HSE06's.", "The remaining notes are on the crystal's structure and ground state.", "Its volume ends 6% smaller than in the measured structure from which it began. The calculation leaves out thermal and zero-point expansion."]}, "run_times": {"this_property": ["HSE06 single point with band energies (80 atoms, 8 k-points, bands at 7 k-points): 54 s on 32 vCPUs (Intel Xeon).", "r²SCAN single point, 2 runs (80 atoms): 8 s (16 k-points) and 15 s (48 k-points) on 16 vCPUs.", "r²SCAN single point with band energies, 5 runs (80 atoms, 16 k-points): from 8 s (bands at 9 k-points) to 22 s (bands at 60 k-points) on 16 vCPUs (AMD EPYC), summing to 74 s.", "r²SCAN+SOC single point with band energies (80 atoms, 16 k-points, with a search for the band edges over many further k-points): 27 s on 16 vCPUs (AMD EPYC).", "Together these used 62 vCPU-minutes.", "Of these, the runs added for a study of the band edges with spin–orbit coupling (methods run: r²SCAN, r²SCAN+SOC) used 33 vCPU-minutes.", "A calculation may also rest on runs that weren't added for it."]}}